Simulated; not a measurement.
{"formula": "MgRh2", "space_group": "P6_3/mmc", "property": "electric field gradients and quadrupole couplings", "method": {"name": "r²SCAN", "program": "dft", "known_error": "In our tests on 74 crystals, 83 quadrupole couplings of various elements lay typically 10% from the measured ones, and within 25% four times in five, though small ones can be far off."}, "notes": ["The gradients are for atoms at rest. Vzz is the tensor's principal value of largest size. A coupling is the size of eQVzz/h, for the isotope's tabulated quadrupole moment Q (Stone, IAEA, INDC(NDS)-0833, 2021). A site's number counts its element's sites in the structure's order."], "caution": "Some of these results are doubtful; see the notes after them.", "values": {"sites": {"Mg": {"Vzz_1e21_V_per_m2": -0.02}, "Rh1": {"Vzz_1e21_V_per_m2": -2.59, "asymmetry": 0.0}, "Rh2": {"Vzz_1e21_V_per_m2": 3.34, "asymmetry": 0.91}}}, "structure": {"cell": {"a": 5.099, "c": 8.363}, "sites": [["Mg", "4f", "1/3", "2/3", 0.0692], ["Rh", "2a", 0, 0, 0], ["Rh", "6h", 0.8286, 0.6572, 0.25]], "relaxed_in": "r²SCAN", "starting_structure": "a calculated one from the Alexandria database"}, "ground_state": {"method": "r²SCAN", "program": "dft", "energy_above_hull_meV_per_atom": 19, "magnetic_order": "none"}, "notes_on_the_results": {"notes": ["At Rh1 and Rh2, a coarser mesh of k-points may change the gradient by up to a quarter, or by 0.04 × 10²¹ V/m² where it is small.", "At Mg the asymmetry comes out as 0.00, with Vzz along c (towards a neighbouring Mg), and 25Mg's coupling and highest NQR line as 0.092 and 0.028 MHz. Only Vzz is given as a value, and it shows only that the gradient is near zero, since in a metal so small a one may be mostly the k-mesh's noise.", "Where the asymmetry is near 1, Vzz's sign and axis say little."]}, "run_times": {"this_property": ["r²SCAN single point with electric field gradients (12 atoms, 1,352 k-points): 11 s on 16 vCPUs (AMD EPYC).", "r²SCAN single point with electric field gradients (12 atoms, 600 k-points): 17 s on 4 vCPUs (AMD EPYC).", "Together these used 4.1 vCPU-minutes."]}}